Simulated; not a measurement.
{"material": "A free film of monoclinic (P2₁/c) Hf0.5Zr0.5O2 with (111) faces, 5 layers of cations thick, at its crystal's own lattice, with 3 × (HCl taken up) on each face of the cell", "series": ["A free film of monoclinic (P2₁/c) Hf0.5Zr0.5O2 with (111) faces, 5 layers of cations thick, at its crystal's own lattice, with both faces ended alike. What changes is the ending.", "A free film of a compound in the phase monoclinic (P2₁/c) with (111) faces, 5 layers of cations thick, at its crystal's own lattice, with 3 × (HCl taken up) on each face of the cell. What changes is the compound.", "A free film of Hf0.5Zr0.5O2 with faces that come from the fluorite cube's {111}, 5 layers of cations thick, at its crystal's own lattice, with 3 × (HCl taken up) on each face of the cell. What changes is the phase and its face.", "A free film of monoclinic (P2₁/c) Hf0.5Zr0.5O2 with (111) faces, 5 layers of cations thick, at its crystal's own lattice, with n × (HCl taken up) on each face of the cell. What changes is the number n."], "method": "Plane-wave PAW DFT in VASP 6.6.1, with static nuclei and a 600 eV cutoff, on a neutral periodic film of Zr10Hf10O40Cl6H6 with 14 Å of vacuum and a dipole correction. It was cut from the crystal's r²SCAN+rVV10 structure (indexed on a cell of 5.107, 5.209 and 5.268 Å at 90.0°, 99.2° and 90.0°), with a face of 7.295 × 7.409 Å at 115.0°. Hf and Zr fill alternate planes, which cross the film. Energies are on a 1×2 k-mesh that is shifted off Γ. Levels are on a 2×2 one with Γ, which can miss a band's edge, and so are HSE06's energies, as differences from r²SCAN+rVV10's. One-shot HSE06 is HSE06's energy and levels on r²SCAN+rVV10's orbitals, without self-consistency. There is no vibrational energy, substrate or electrode. The learned potential PET-MAD, with an electrostatic term of ours, relaxed 1291 arrangements of a face on 1 cut of the crystal, with the inside held, and then 48 whole films. It also relaxed 4 starts made from the forms that like films take at another thickness or strain, in a smaller cell or in a like compound, or from its own with Hf and Zr exchanged. This film comes from such a start. With steps from PET-MAD, r²SCAN+rVV10 relaxed 5 structures, and this is the lowest that keeps the phase. The others ended +0.12, +0.20, +0.21 and +0.24 eV from it. No larger cell was searched, and no other phase unless this film or a like one fell into it. Every atom was free, with no symmetry. The other functionals' values are single points on that structure and on its crystal's. By our own marks, a film keeps its phase if at most a twentieth of its middle layers' bonds break, as few are new, and as vectors they lie within 0.42 Å of the crystal's on average. A bond that moves by over 1.2 Å counts as broken.", "known_errors": ["We have no measured energy for this sort of ending.", "The crystals' ionisation energies in HSE06, one-shot or self-consistent, against 9 from photoemission on oxides and GaN: 7% off on average (our mark is 10%), and 3 are too large in size; the changes between them are 71% off (mark 50%), and 24 of 27 go the right way. This missed our marks.", "A search with twice the effort, from another seed, found a lower form, by over 0.02 J/m², in 3 of 34 films with an ending or moved ions that keep their phase. The largest gain was 0.09 J/m², or 8% of their mean surface energy.", "The records give the forms so found, but a film with no such start may have missed as much.", "With hydrogen on the faces, the levels depend on which of several nearly tied arrangements is lowest. In 33 of our first 94 watered films with several forms, those within 0.1 eV of each other differed by over 0.5 eV in the vacuum's step, and by up to 1.9 eV, or 30% of an ionisation energy.", "In PBEsol, Quantum ESPRESSO's energies for each area differ from VASP's by 1.1% on average, in 82 of our bare films.", "On average over the 306 of our bare Hf0.5Zr0.5O2 films that had both, one-shot HSE06 differs from self-consistent HSE06 by 0.2% in the energy for each area, +0.05 eV (+0.6%) in the ionisation energy and +0.13 eV (+2.4%) in the gap."], "thickness_at_the_crystal's_density_nm": 1.41, "r²SCAN+rVV10_phase": "Of the 56 bonds that its middle has as cut, it has broken 0, and it has made 0 new. As vectors they lie 0.08 Å from the crystal's. The coordination there is 6.7. So it keeps its phase.", "energies": {"about": "The film's energy over that of its crystal and the gases, for the area of its two faces, so it's their mean. The cell takes up 6 HCl, as free molecules at 0 K.", "surface_energy_J_per_m2": {"r²SCAN+rVV10": 0.064, "r²SCAN": 0.025, "PBEsol": -0.011, "LDA": -0.175, "one-shot HSE06": 0.046}, "the_compound's_usual_phase": "monoclinic (P2₁/c)", "the_film's_energy_over_that_phase's_crystal_and_the_gases_meV_per_cation": {"r²SCAN+rVV10": 19.5, "r²SCAN": 7.5, "PBEsol": -3.3, "LDA": -53.6, "one-shot HSE06": 14.0}, "coverage": "6.12 × (HCl taken up) per nm²", "energy_of_the_change_from_the_bare_film_eV": {"for": "each (HCl taken up)", "r²SCAN+rVV10": -1.61, "r²SCAN": -1.412, "PBEsol": -1.376, "LDA": -1.787, "one-shot HSE06": -1.272, "methods_agree_on_the_sign": "yes"}}, "r²SCAN+rVV10_stress": {"about": "The film's stress beyond its crystal's, as the mean of its two faces. It's positive where a face would shrink, and x is along the cell's first axis.", "surface_stress_N_per_m": {"xx": -1.04, "yy": -2.08, "xy": -1.09}}, "levels_eV": {"the_top's_vacuum_over_the_bottom's": {"r²SCAN+rVV10": -0.01, "r²SCAN": -0.01, "PBEsol": -0.01, "LDA": -0.01}, "about_the_edges": "Against the vacuum beside each face. The film's own edges are its last filled and first empty levels, wherever in the film they lie. The crystal's edges are those of the bulk, placed by the mean potential at the middle layers' cations, so they leave out surface states and confinement.", "the_film's_own_edges": {"r²SCAN+rVV10": {"top": {"ionisation_energy": 8.01, "electron_affinity": 4.6}, "bottom": {"ionisation_energy": 8.02, "electron_affinity": 4.61}, "gap": 3.41}, "one-shot HSE06": {"top": {"ionisation_energy": 8.66, "electron_affinity": 4.14}, "bottom": {"ionisation_energy": 8.67, "electron_affinity": 4.16}, "gap": 4.52}}, "the_crystal's_edges": {"r²SCAN+rVV10": {"top": {"ionisation_energy": 9.05, "electron_affinity": 4.78}, "bottom": {"ionisation_energy": 9.06, "electron_affinity": 4.79}, "gap": 4.27}, "one-shot HSE06": {"top": {"ionisation_energy": 9.78, "electron_affinity": 4.33}, "bottom": {"ionisation_energy": 9.79, "electron_affinity": 4.34}, "gap": 5.45}}, "change_in_the_crystal's_ionisation_energy_from_the_bare_film_as_the_faces'_mean": {"r²SCAN+rVV10": 1.77, "one-shot HSE06": 1.77, "methods_agree_on_the_sign": "yes"}}, "r²SCAN+rVV10_structure": {"about": "Coordinations are Hoppe's effective ones, with their weighted bond lengths. An anion's charge is Bader's, with its hydrogens'. A face's anions are those down to 1.2 Å under its outer layer of cations.", "space_group_within_0.05_A": "P1", "its_cut_leaves_two_like_faces": true, "the_crystal": {"coordination": 6.7, "bond_A": 2.134, "bader_charge_e": 2.66, "anions": ["4 O on 3 cations at 2.09 Å, -1.31 e", "4 O on 4 cations at 2.20 Å, -1.36 e"]}, "layers_of_cations_from_the_top": {"coordination": [6.4, 6.6, 6.7, 6.6, 6.4], "bond_A": [2.173, 2.13, 2.132, 2.13, 2.171], "bader_charge_e": [2.64, 2.67, 2.67, 2.66, 2.64]}, "spacings_between_them_A": [2.846, 2.837, 2.838, 2.841], "their_changes_from_the_crystal's_percent": [0.8, 0.4, 0.5, 0.6], "each_face's_anions_and_any_foreign_ones_inside": {"top": ["3 Cl on 1 cation at 2.48 Å, -0.66 e", "3 O on 3 cations at 2.09 Å, -1.30 e", "2 O on 4 cations at 2.20 Å, -1.35 e", "2 OH on 2 cations at 2.11 Å, -0.67 e", "1 OH on 3 cations at 2.20 Å, -0.67 e"], "bottom": ["3 Cl on 1 cation at 2.47 Å, -0.66 e", "3 O on 3 cations at 2.09 Å, -1.30 e", "2 O on 4 cations at 2.20 Å, -1.35 e", "2 OH on 2 cations at 2.11 Å, -0.68 e", "1 OH on 3 cations at 2.20 Å, -0.67 e"]}, "cell_A": [[7.295, 0.0, 0.0], [-3.13, 6.715, 0.0], [0.0, 0.0, 30.6]], "fractional_positions": {"Cl": "0.8321 0.0041 0.7705; 0.7408 0.4883 0.7603; 0.3440 0.6139 0.7592; 0.2145 0.5403 0.2425; 0.8190 0.6662 0.2414; 0.7224 0.1466 0.2295", "H": "0.9884 0.3428 0.7463; 0.4371 0.2777 0.7457; 0.4964 0.8937 0.7348; 0.0698 0.2670 0.2654; 0.1261 0.8697 0.2554; 0.5701 0.8057 0.2551", "O": "0.3305 0.2273 0.7236; 0.9896 0.3409 0.7145; 0.5196 0.9720 0.7076; 0.9542 0.8410 0.6954; 0.1777 0.6706 0.6678; 0.5786 0.5279 0.6649; 0.1299 0.1756 0.6554; 0.7665 0.2598 0.6506; 0.7040 0.9036 0.6320; 0.3447 0.0053 0.6226; 0.8944 0.6386 0.6145; 0.3051 0.5037 0.6097; 0.5367 0.3327 0.5761; 0.9406 0.1830 0.5698; 0.4888 0.8284 0.5633; 0.1365 0.9258 0.5545; 0.0662 0.5634 0.5378; 0.7127 0.6671 0.5317; 0.2600 0.3112 0.5223; 0.6649 0.1643 0.5173; 0.8977 0.9936 0.4832; 0.3024 0.8410 0.4772; 0.8486 0.4860 0.4698; 0.5012 0.5896 0.4631; 0.4310 0.2272 0.4463; 0.0722 0.3242 0.4381; 0.6218 0.9689 0.4295; 0.0262 0.8257 0.4243; 0.2571 0.6540 0.3909; 0.6684 0.5161 0.3855; 0.2169 0.1479 0.3785; 0.8637 0.2494 0.3687; 0.8004 0.8932 0.3502; 0.4311 0.9771 0.3460; 0.9824 0.6227 0.3348; 0.3848 0.4869 0.3329; 0.6077 0.3149 0.3058; 0.0426 0.1792 0.2914; 0.5701 0.8090 0.2869; 0.2334 0.9214 0.2774", "Hf": "0.8240 0.0450 0.6909; 0.2517 0.9798 0.6853; 0.6247 0.6455 0.5986; 0.1816 0.7100 0.5944; 0.9835 0.3036 0.5045; 0.5491 0.3770 0.5033; 0.3471 0.9642 0.4136; 0.9050 0.0348 0.4085; 0.7090 0.6228 0.3178; 0.2683 0.6958 0.3169", "Zr": "0.2954 0.4607 0.6846; 0.8532 0.5321 0.6835; 0.6587 0.1205 0.5922; 0.2155 0.1909 0.5870; 0.0141 0.7784 0.4974; 0.5785 0.8509 0.4963; 0.3812 0.4451 0.4063; 0.9370 0.5078 0.4020; 0.3095 0.1739 0.3151; 0.7394 0.1094 0.3093"}}, "run_times": ["a crystal's r²SCAN+rVV10 relaxation in VASP, with steps from PET-MAD (12 atoms): 255 s on 16 vCPUs (AMD EPYC).", "a search of the faces with the learned potential PET-MAD, 5 runs (60 to 72 atoms): 207 to 1,623 s each on 16 vCPUs (AMD EPYC, Intel Xeon).", "a film's r²SCAN+rVV10 relaxation in VASP, with steps from PET-MAD, 7 runs (60 to 72 atoms): 554 to 2,372 s each on 16 vCPUs (AMD EPYC, Intel Xeon).", "relaxations with the learned potential PET-MAD, 5 runs (60 to 72 atoms): 35 to 81 s each on 8 vCPUs (AMD EPYC, Intel Xeon).", "a film's single points in VASP, in r²SCAN+rVV10, r²SCAN, PBEsol and the LDA, with Bader's charges by critic2, 2 runs (60 to 72 atoms): 1,154 to 1,586 s each on 16 vCPUs (Intel Xeon).", "a film's one-shot HSE06 single point in VASP, after one in r²SCAN+rVV10 (72 atoms): 1,195 s on 32 vCPUs (AMD EPYC).", "a crystal's single points in VASP, in r²SCAN+rVV10, r²SCAN, PBEsol and the LDA, with Bader's charges by critic2 (12 atoms): 268 s on 8 vCPUs (AMD EPYC).", "a crystal's one-shot HSE06 single point in VASP, after one in r²SCAN+rVV10, 2 runs (12 atoms): 210 to 264 s each on 8 vCPUs (AMD EPYC).", "a crystal's single points in VASP, in r²SCAN+rVV10, r²SCAN, PBEsol and the LDA, with Bader's charges by critic2 (12 atoms): 322 s on 16 vCPUs (AMD EPYC).", "a film's one-shot HSE06 single point in VASP, after one in r²SCAN+rVV10 (60 atoms): 1,545 s on 16 vCPUs (AMD EPYC).", "a molecule's r²SCAN+rVV10 relaxation in VASP, and its single points in the other functionals (2 atoms): 239 s on 16 vCPUs (AMD EPYC)."]}